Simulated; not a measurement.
{"formula": "TiNiPdPt", "space_group": "I-4m2", "property": "Bader charges", "method": {"name": "r²SCAN, with Bader's analysis of the density", "program": "our DFT code", "known_error": "In our tests on over 100 crystals, our DFT code's and VASP's mean charges of an element differed by 0.01 e in the median, and by about 0.3 e at most, in perchlorates, where our DFT code's match a calculation with all the electrons."}, "notes": ["A Bader charge is not an oxidation state: in a salt it's usually smaller, and in an alloy it also counts how the atoms share the space.", "Our own script averages the atoms' charges, and gives any maximum of the density on a bond between two like atoms of a non-metal or metalloid to those atoms.", "Electrons between the atoms, as in an electride, count as an atom's unless the density has a maximum there.", "The values leave out spin–orbit coupling."], "caution": "The crystal's structure or ground state is in some doubt; see the notes after the results.", "values": {"mean_charges_e": {"Ti": 1.57, "Ni": -0.07, "Pd": -0.53, "Pt": -0.97}, "mean_basin_volumes_Å3": {"Ti": 9.1, "Ni": 11.9, "Pd": 15.9, "Pt": 18.6}}, "structure": {"cell": {"a": 3.762, "c": 7.85}, "sites": [["Ti", "2a", 0, 0, 0], ["Ni", "2c", 0, 0.5, 0.25], ["Pd", "2d", 0, 0.5, 0.75], ["Pt", "2b", 0, 0, 0.5]], "relaxed_in": "r²SCAN", "starting_structure": "a calculated one from the Alexandria database"}, "ground_state": {"method": "r²SCAN", "program": "our DFT code", "energy_above_hull_meV_per_atom": 87, "magnetic_order": "ferromagnetic", "kind_of_order_is_decided_in_this_method": false}, "notes_on_the_results": {"notes": ["The remaining notes are on the crystal's structure and ground state.", "The magnetic order is undecided, since the lowest states are too close to rank with confidence. DFT often gives a metal weak moments that the real one lacks, so this one's may not be real."]}, "run_times": {"this_property": ["Our DFT code, r²SCAN single point with Bader charges (4 atoms, 3,888 k-points, spin-polarised): 3.5 min on 4 vCPUs (Intel Xeon)."]}}